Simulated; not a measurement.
{"formula": "Co2VAl", "space_group": "Fm-3m", "property": "pair of antisites", "of": {"defect": "Al and V on each other's sites", "charge": 0}, "method": {"name": "r²SCAN supercell, relaxed in a fixed cell", "program": "dft", "known_error": "It wasn't checked against measurement; in our tests larger cells changed it by up to 0.52 eV, and may change it by more where the two atoms aren't neighbours or leave their sites."}, "notes": ["Two nearby atoms of unlike elements, from among Al, Co and V, were exchanged in a ferromagnetic supercell of 64 atoms that repeats every 9.9 Å, and all atoms were relaxed in the fixed cell.", "The remaining notes are on the crystal's structure and ground state.", "r²SCAN can give a metal moments that are too large, or that the real one lacks, and can choose the wrong order."], "structure": {"cell": {"a": 5.72}, "sites": [["Co", "8c", 0.25, 0.25, 0.25], ["V", "4a", 0, 0, 0], ["Al", "4b", 0.5, 0.5, 0.5]], "relaxed_in": "r²SCAN", "starting_structure": "a calculated one from the Materials Project"}, "values": {"energy_to_exchange_two_nearby_atoms_eV": 1.02}, "ground_state": {"method": "r²SCAN", "program": "dft", "energy_above_hull_meV_per_atom": 0, "magnetic_order": "ferromagnetic"}, "notes_on_the_results": {"notes": ["The cheapest pair is Al–V (2.86 Å), whose exchange takes 1.02 eV.", "The mean distance to the atoms that were nearest to each site goes from 2.48 to 2.46 Å with V on Al's site (8 Co) and from 2.48 to 2.51 Å with Al on V's site (8 Co).", "The exchanged atoms' moments: V +0.4 μB, against +0.0 on its own site. Each is counted in a sphere whose size follows the atom's shortest bond, so part of a change can come from that.", "A learned potential (PET-OMat) gave DFT its first guesses, and found no other low minimum by pushing the atoms around this pair, leaving aside any in which it goes back. Also relaxed: Co–V (2.48 Å), 0.95 eV higher. That comparison is only on the relaxation's coarser k-points. A further pair was relaxed only with that potential, which puts Al–Co (2.48 Å) higher, though it can misrank them."]}, "run_times": {"this_property": ["The learned potential PET-OMat, relaxations of a supercell with an antisite pair (64 atoms, 3 defect positions): 17 s on 16 vCPUs (AMD EPYC).", "r²SCAN relaxation in a fixed cell, 2 runs (64 atoms, 3×3×3 k-mesh, spin-polarised, 4 steps): 3.6 to 5.5 min each on 4 vCPUs (Intel Xeon).", "r²SCAN relaxation in a fixed cell (64 atoms, 3×3×3 k-mesh, spin-polarised, 5 steps): 81 s on 16 vCPUs (AMD EPYC).", "r²SCAN single point, 3 runs (64 atoms, 3×3×3 k-mesh, spin-polarised): 4.4 to 5.5 min each on 4 vCPUs (Intel Xeon), summing to 15 min.", "r²SCAN single point, 2 runs (64 atoms, spin-polarised): 77 s (3×3×3 k-mesh) and 3.5 min (6×6×6 k-mesh) on 16 vCPUs (AMD EPYC).", "r²SCAN single point, 2 runs (4 atoms, spin-polarised): 3 s (432 k-points) and 16 s (3,456 k-points) on 4 vCPUs (Intel Xeon).", "Together these used 3.3 vCPU-hours.", "Its runs, timed or not, include those on the perfect crystal."]}}